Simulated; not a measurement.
{"formula": "Ac3PtO6", "space_group": "P2/m", "property": "refractive index and optical absorption", "method": {"name": "r²SCAN by independent particles, moved to HSE06's gap, without excitons, local fields, phonons or spin–orbit coupling", "program": "dft", "known_error": "We have no test on magnets, and in our tests on 54 other crystals with direct gaps over 1.2 eV, it missed the refractive index measured below the gap by 3% on average."}, "notes": ["Spin–orbit coupling, which is left out, may change the gap and this spectrum.", "The onsets share the error of HSE06's gap. In our one test on a magnet of a 4d or 5d metal HSE06's gap was about 2 eV wider than the measured one, and in 44 magnetic insulators of 3d metals it missed by 0.7 eV on average.", "The remaining notes are on the crystal's structure and ground state.", "The magnetic orders were compared without spin–orbit coupling, which is strong on Pt, and can change which is lowest.", "r²SCAN can choose the wrong magnetic order, or give one to a crystal that really has none."], "caution": "Some of these results are doubtful; see the notes after them.", "structure": {"cell": {"a": 4.193, "b": 5.818, "c": 7.116, "beta": 103.83}, "sites": [["Pt", "1a", 0, 0, 0], ["Ac", "1c", 0, 0, 0.5], ["Ac", "2n", 0.3833, 0.5, 0.2201], ["O", "2l", 0.5, 0.2538, 0.5], ["O", "4o", 0.1346, 0.2448, 0.8399]], "relaxed_in": "r²SCAN", "starting_structure": "a guess, made by putting other elements into another crystal's structure, and relaxing or resizing it with learned potentials"}, "values": {"refractive_index_at_long_wavelengths": 2.25, "electronic_permittivity": 5.05, "refractive_index_at_589_nm": 2.05, "refractive_index_at_589_nm_by_polarisation": {"along b": 1.96, "at 39° from a": 1.97, "at 25° from c": 2.22}, "birefringence_at_long_wavelengths": 0.375, "birefringence_at_589_nm": 0.261, "abbe_number": null, "onset_of_direct_absorption_at_1_per_μm_eV": 1.65, "onset_above_band_gap_eV": 0.08, "onset_of_direct_absorption_at_10_per_μm_eV": 1.94, "direct_absorption_at_589_nm_per_μm": 1.9, "efficiency_of_an_ideal_solar_cell_0.5_μm_thick_by_direct_absorption_percent": 23.4}, "ground_state": {"method": "r²SCAN", "program": "dft", "energy_above_hull_meV_per_atom": 0, "magnetic_order": "antiferromagnetic"}, "notes_on_the_results": {"notes": ["Every transition is moved up by 1.21 eV, which makes the least direct gap 1.64 eV, as in HSE06. The band gap in HSE06 is 1.57 eV, and without phonons nothing is absorbed between the two.", "The transition across r²SCAN's least direct gap is forbidden or nearly so: its Kane energy 2|p|²/m is under 0.01 eV. No transition at that point up to 3.0 eV higher has a mean Kane energy of 1 eV.", "The polarisations' onsets lie close together: their spread, from where one reaches 1 per μm to where all do, is 0.07 eV.", "Up to 9 eV, the mean ε₂, smoothed by 0.1 eV, has peaks of 2.4 at 2.0 eV, 2.5 at 3.3 eV, 1.0 at 5.0 eV and 5.0 at 7.8 eV.", "Light of 589 nm lies above the direct gap, so the index there is the real part of a complex one, which we haven't tested and which can change fast with the wavelength. The mean index doesn't rise from 656 nm to 486, where it is 2.57 and 2.29, so it has no Abbe number.", "Sunlight (AM1.5G) offers 26.5 mA/cm² above the band gap of 1.57 eV, of which a film 500 nm thick on a mirror, with no reflection at its front, absorbs 20.1 by direct transitions. With only the radiative loss of a perfect absorber with that gap, a film's efficiency would be 23.4%. That is as uncertain as the absorption near the edge.", "The shift exceeds the gap that it corrects, so the strength of the absorption near the edge is uncertain. Where that absorption is strong, the index is uncertain too, even at long wavelengths. In a magnet one shift for all transitions is crude, and those within an ion's own shell, which colour many such crystals, are missing. If p, d or f levels of Pt form a band edge, spin–orbit coupling mixes them, which can brighten a weak or forbidden transition, though not one that parity forbids.", "HSE06 can hold up moments and open a false gap in a compound of a 4d or 5d metal that is really a metal, as many ruthenates and molybdates are.", "The remaining notes are on the crystal's structure and ground state.", "Without a U, the gap in r²SCAN of a compound with moments on an open d shell can be several times too narrow."]}, "run_times": {"this_property": ["HSE06 single point with band energies (20 atoms, 12 k-points, bands at 4 k-points, spin-polarised): 54 s on 32 vCPUs (Intel Xeon).", "r²SCAN single point with independent-particle optics, 2 runs (20 atoms, 112 k-points, spin-polarised): 53 s (1 k-point for the optics, 106 empty bands) and 22 min (151 empty bands, k·p interpolation between the k-points) on 16 vCPUs (AMD EPYC).", "Together these used 6.6 vCPU-hours."]}}